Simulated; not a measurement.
{"formula": "Ti2Rh2SbAs", "space_group": "Pm", "property": "band gap under pressure", "method": {"name": "r²SCAN, from cells of slightly less and more volume with the shape and atoms relaxed, at 0 K", "program": "dft", "known_error": "In our tests of r²SCAN on nine mostly stiff crystals without moments, the gap's dE/d ln V was on average 1.0 eV from the measured one and its dE/dP 7 meV per GPa, though a soft crystal's error per GPa can be many times that."}, "notes": ["The slopes leave out spin–orbit coupling, which can change them."], "caution": "Some of these results are doubtful; see the notes after them.", "values": {"gap_slope_with_pressure_meV_per_GPa": 3.3, "gap_slope_with_log_volume_eV": -0.53, "least_direct_gap_slope_with_log_volume_eV": -0.54, "hydrostatic_bulk_modulus_GPa": 161}, "structure": {"cell": {"a": 10.365, "b": 4.228, "c": 10.377, "beta": 109.5}, "sites": [["Ti", "1a", 0, 0, 0], ["Ti", "1a", 0.242, 0, 0.7521], ["Ti", "1a", 0.4932, 0, 0.4865], ["Ti", "1a", 0.7484, 0, 0.2462], ["Ti", "1b", 0.1203, 0.5, 0.363], ["Ti", "1b", 0.3678, 0.5, 0.1224], ["Ti", "1b", 0.6268, 0.5, 0.8768], ["Ti", "1b", 0.8684, 0.5, 0.6208], ["Rh", "1a", 0.2417, 0, 0.9986], ["Rh", "1a", 0.4967, 0, 0.7472], ["Rh", "1a", 0.7386, 0, 0.4892], ["Rh", "1a", 0.9984, 0, 0.2416], ["Rh", "1b", 0.1186, 0.5, 0.6287], ["Rh", "1b", 0.3684, 0.5, 0.3623], ["Rh", "1b", 0.6286, 0.5, 0.1279], ["Rh", "1b", 0.8779, 0.5, 0.8781], ["Sb", "1a", 0.4963, 0, 0.9988], ["Sb", "1a", 0.7474, 0, 0.7461], ["Sb", "1a", 0.9955, 0, 0.4949], ["Sb", "1b", 0.3691, 0.5, 0.6189], ["As", "1a", 0.2455, 0, 0.2447], ["As", "1b", 0.1212, 0.5, 0.8745], ["As", "1b", 0.6196, 0.5, 0.3692], ["As", "1b", 0.8733, 0.5, 0.1222]], "relaxed_in": "r²SCAN", "starting_structure": "a calculated one from the Open Quantum Materials Database"}, "ground_state": {"method": "r²SCAN", "program": "dft", "energy_above_hull_meV_per_atom": 18, "band_gap_eV": 0.95, "band_gap_with_spin_orbit_eV": 0.91, "magnetic_order": "none"}, "notes_on_the_results": {"notes": ["With 2% less and more volume (steps of 0.02 in ln V), and the shape and atoms relaxed, the pressure changes by +3.37 and −3.08 GPa, which is a bulk modulus of 161 GPa. Each 1% of volume changes a by 0.34%, b by 0.33% and c by 0.34%, and the angles too.", "The r²SCAN gap changes by +10 meV when squeezed and by −11 meV when stretched, so dE/d ln V is −0.53 eV and dE/dP is 3.3 meV per GPa.", "The least direct gap changes by +11 meV when squeezed and by −11 meV when stretched, so its dE/d ln V is −0.54 eV and its dE/dP is 3.4 meV per GPa.", "A slope of under 1 eV in the volume is within the method's error, so even its sign is unsure.", "The remaining notes are on the crystal's structure and ground state.", "Without spin–orbit coupling, a narrow gap in r²SCAN of a compound of Sb, Te, Hg or Tl can be too wide as well as too narrow."]}, "run_times": {"this_property": ["r²SCAN relaxation in a fixed cell, 7 runs (24 atoms, 100 k-points): from 56 s (1 step) to 2.6 min (3 steps) on 16 vCPUs (Intel Xeon), summing to 14 min.", "r²SCAN single point with band energies, 3 runs (24 atoms, 60 k-points, bands at 32 k-points): 37 to 55 s each on 16 vCPUs (Intel Xeon), summing to 2.2 min.", "Together these used 4.3 vCPU-hours."]}}